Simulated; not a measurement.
{"formula": "Rb2GeSi3O9", "space_group": "P6_3/m", "property": "lattice thermal conductivity", "of": {"temperature_K": 300}, "method": {"name": "the phonons' Boltzmann equation with three-phonon, four-phonon and isotope scattering, and wave-like tunnelling between branches, on forces from r²SCAN", "program": "The DFT code, phono3py 4.13 and FourPhonon 1.3, with our own scripts for the force constants", "known_error": "In our test of r²SCAN near 300 K on 44 crystals that are bonded in three dimensions, it lay typically 13% above single crystals' measured values and 50% above polycrystals', and one in ten was off by a factor of 2."}, "notes": ["The crystal is taken as perfectly ordered, and any mixing of its elements on one kind of site, as in a solid solution, would usually lower the conductivity, and greatly if their masses differ widely.", "The conductivity is a mean over directions, for the perfect lattice as it is at 0 K, whether or not that survives to this temperature.", "The force constants were fitted to the forces in 48 randomly displaced supercells, with Born charges found by perturbation theory with r²SCAN.", "The strongest bonds set the cubic forces' share, which says little of a loosely held atom.", "The carriers' medians are weighted by the heat that each mode carries, and that of the free path needn't be the product of the other two. These medians follow whichever modes still carry the heat, so more scattering can raise them.", "Branches are counted from the lowest at each wavevector.", "The phonons' mesh has 245 wavevectors, and a listed mode's share of the heat is that of all its equivalent wavevectors together. The modes nearest Γ also stand for the longer waves that the mesh misses, so their shares, and those of the lowest frequencies, depend on the mesh.", "Tunnelling between branches is in the conductivity, and is left out of the shares of the heat and of the medians.", "An element's sites are numbered in the order in which the structure lists them.", "Wavevectors q are in the reciprocal axes of the conventional cell.", "The remaining notes are on the crystal's structure and ground state.", "The gap in r²SCAN is typically 20 to 30% too narrow, by our tests."], "structure": {"cell": {"a": 6.828, "c": 9.753}, "sites": [["Rb", "4f", "1/3", "2/3", 0.0595], ["Ge", "2b", 0, 0, 0], ["Si", "6h", 0.3728, 0.1392, 0.25], ["O", "6h", 0.4988, 0.4175, 0.25], ["O", "12i", 0.034, 0.7919, 0.6092]], "relaxed_in": "r²SCAN", "starting_structure": "a calculated one from the Materials Cloud three-dimensional crystals database, as copied in the data set Massive Atomic Diversity"}, "values": {"conductivity_W_per_m_K": 4.1, "conductivity_by_axis_W_per_m_K": {"a": 3.5, "b": 3.5, "c": 5.4}, "isotopically_pure_conductivity_W_per_m_K": 4.2, "conductivity_in_100_nm_grains_W_per_m_K": 3.1, "conductivity_by_axis_within_one_100_nm_grain_W_per_m_K": {"a": 2.5, "b": 2.5, "c": 4.2}, "frequency_below_which_heat_is_carried_in_100_nm_grains_cm-1": {"50%": 94, "90%": 333}, "percent_of_heat_by_the_lowest_three_branches_in_100_nm_grains": 46, "lattice_thermal_diffusivity_mm2_per_s": 1.9, "isochoric_heat_capacity_MJ_per_m3_K": 2.13, "heat_carriers": {"median_free_path_nm": 31, "median_speed_km_per_s": 3.0, "median_lifetime_ps": 9.2, "percent_of_heat_capacity_that_carries_half_the_heat": 0.75}, "frequency_below_which_heat_is_carried_cm-1": {"50%": 66, "90%": 309}, "percent_of_heat_by_frequency_cm-1": {"0 to 50": 26, "50 to 100": 38, "100 to 150": 12, "150 to 200": 5, "200 to 250": 5, "250 to 300": 3, "300 to 350": 4, "350 to 400": 2, "over 400": 5}, "percent_of_heat_by_branch": {"1": 15, "2": 27, "3": 18, "4": 1, "5": 1, "6": 1, "7 to 90": 38}, "modes_that_carry_the_most_heat": [{"branch": 2, "at": "q = (1/7, 0, 1/5)", "equivalent_wavevectors": 12, "frequency_cm-1": 42, "speed_km_per_s": 3.6, "lifetime_ps": 31, "percent_of_heat": 9.1}, {"branch": 3, "at": "q = (1/7, 0, 0)", "equivalent_wavevectors": 6, "frequency_cm-1": 51, "speed_km_per_s": 6.0, "lifetime_ps": 14, "percent_of_heat": 6.6}, {"branch": 2, "at": "q = (1/7, 0, 0)", "equivalent_wavevectors": 6, "frequency_cm-1": 32, "speed_km_per_s": 3.8, "lifetime_ps": 34, "percent_of_heat": 6.5}, {"branch": 3, "at": "q = (1/7, 0, 1/5)", "equivalent_wavevectors": 12, "frequency_cm-1": 66, "speed_km_per_s": 5.1, "lifetime_ps": 9.3, "percent_of_heat": 5.4}, {"branch": 1, "at": "q = (1/7, 0, 1/5)", "equivalent_wavevectors": 12, "frequency_cm-1": 40, "speed_km_per_s": 3.4, "lifetime_ps": 18, "percent_of_heat": 4.5}, {"branch": 3, "at": "q = (0, 0, 1/5)", "equivalent_wavevectors": 2, "frequency_cm-1": 50, "speed_km_per_s": 6.6, "lifetime_ps": 22, "percent_of_heat": 3.9}, {"branch": 1, "at": "q = (1/7, 0, 0)", "equivalent_wavevectors": 6, "frequency_cm-1": 29, "speed_km_per_s": 3.4, "lifetime_ps": 15, "percent_of_heat": 2.3}, {"branch": 2, "at": "q = (1/7, 1/7, 1/5)", "equivalent_wavevectors": 12, "frequency_cm-1": 57, "speed_km_per_s": 3.0, "lifetime_ps": 14, "percent_of_heat": 2.2}], "heat_capacity_weighted_anharmonic_linewidth_percent_of_frequency": 1.7, "cubic_forces_at_classical_thermal_displacements_percent_of_harmonic": 14, "four_phonon_percent_of_heat_carrying_phonons_scattering": 10, "tunnelling_percent_of_conductivity": 12}, "ground_state": {"method": "r²SCAN", "program": "dft", "energy_above_hull_meV_per_atom": 0, "magnetic_order": "none"}, "notes_on_the_results": {"notes": ["The conductivity would be 11% higher without four-phonon scattering, and unchanged in the relaxation-time approximation.", "Our own correction for the longest sound waves, which phono3py's mesh samples poorly, gives 14% of the conductivity.", "The grains' walls are taken to scatter every phonon. The conductivity in grains includes 0.51 W/(m K) of tunnelling, which was calculated again with the walls' scattering added to the modes' widths. The values by axis within one grain include tunnelling.", "Tunnelling isn't calculated again for the mean values without four-phonon scattering and with one isotope of each element, but is held at 0.51 W/(m K).", "By the fitted force constants, the lowest optical mode at Γ is 80 cm⁻¹, moving the atoms mostly perpendicular to c, with 97% of its kinetic energy on Rb; and the lowest mode of the waves that double the cell, at A, is 62 cm⁻¹, moving the atoms mostly perpendicular to c, with 64% of its kinetic energy on Rb and 17% on O (12% on O2). A mode can be low because its atoms are heavy, so these shares needn't show which atom is held most loosely.", "A separate calculation of its harmonic spectrum, by frozen waves, found no imaginary mode at its own wavevectors."]}, "run_times": {"this_property": ["Drawing of randomly displaced supercells: 2 s on 4 vCPUs (AMD EPYC).", "r²SCAN single point, 42 runs: from 9 s (150 atoms, 1 k-point) to 28 s (150 atoms, 6 k-points) on 16 vCPUs (AMD EPYC), summing to 9.5 min.", "r²SCAN single point, 10 runs: from 12 s (90 atoms, 1 k-point) to 21 s (120 atoms, 1 k-point) on 4 vCPUs (AMD EPYC), summing to 2.7 min.", "r²SCAN DFPT permittivity and Born charges with their ground state (30 atoms, 48 k-points, further k-points of its own for the field's response): 17 s on 16 vCPUs (AMD EPYC).", "phono3py and FourPhonon, phonon Boltzmann transport with three-phonon scattering and randomly sampled four-phonon processes, after a fit of force constants to given forces (30 atoms, 245 three-phonon q-points): 4.6 min on 16 vCPUs (AMD EPYC).", "Together these used 4.0 vCPU-hours."]}}